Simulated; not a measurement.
{"formula": "Na5TlSn3", "space_group": "P2_1/c", "property": "Mössbauer parameters", "of": {"nucleus": "119Sn"}, "method": {"name": "r²SCAN", "program": "dft", "known_error": "In our tests its isomer shifts missed 27 measured ones by 0.12 mm/s on average, and its splittings were typically a quarter off, and too large for tin(II)."}, "notes": ["The parameters are for atoms at rest. Velocities are for the γ ray of 23.87 keV. The splitting has the sign of eQVzz, for the excited level's tabulated quadrupole moment Q of −132 mb (Stone, IAEA, INDC(NDS)-0833, 2021). A site's number counts its element's sites in the structure's order.", "The isomer shift is against CaSnO₃ or SnO₂, from the density at the nucleus by a straight line that is fitted to the measured shifts of 27 sites. How well it ranks similar crystals hasn't been tested.", "Spin–orbit coupling is left out, which can move the gradients at and beside Tl and Sn. In our tests it moved some heavy elements' by next to nothing, and Bi's in Bi₂Se₃ by over half."], "caution": "The crystal's structure or ground state is in some doubt; see the notes after the results.", "values": {"sites": {"Sn1": {"isomer_shift_mm_per_s": 2.22, "quadrupole_splitting_mm_per_s": 0.95, "Vzz_1e21_V_per_m2": -11.2, "asymmetry": 0.4, "Vzz_axis": "at 90° to its shortest bond (to Sn)"}, "Sn2": {"isomer_shift_mm_per_s": 2.21, "quadrupole_splitting_mm_per_s": -0.49, "Vzz_1e21_V_per_m2": 5.93, "asymmetry": 0.04, "Vzz_axis": "at 70° to its shortest bond (to Sn)"}, "Sn3": {"isomer_shift_mm_per_s": 2.24, "quadrupole_splitting_mm_per_s": 0.63, "Vzz_1e21_V_per_m2": -7.28, "asymmetry": 0.51, "Vzz_axis": "at 85° to its shortest bond (to Sn)"}}, "mean_isomer_shift_mm_per_s": 2.23}, "structure": {"cell": {"a": 7.251, "b": 13.686, "c": 11.357, "beta": 105.07}, "sites": [["Na", "4e", 0.0428, 0.088, 0.3451], ["Na", "4e", 0.0685, 0.1919, 0.0302], ["Na", "4e", 0.3386, 0.5544, 0.6595], ["Na", "4e", 0.38, 0.6096, 0.0259], ["Na", "4e", 0.4369, 0.6852, 0.3723], ["Tl", "4e", 0.223, 0.024, 0.8868], ["Sn", "4e", 0.0572, 0.6685, 0.7836], ["Sn", "4e", 0.2683, 0.0884, 0.6315], ["Sn", "4e", 0.3402, 0.2338, 0.825]], "relaxed_in": "r²SCAN", "starting_structure": "a calculated one from the Materials Project"}, "ground_state": {"method": "r²SCAN", "program": "dft", "energy_above_hull_meV_per_atom": 0, "magnetic_order": "none"}, "notes_on_the_results": {"notes": ["By Löwdin's projections, Sn1's valence shell holds 1.58 s and 3.14 p electrons, of which the p orbital along the axis of Vzz holds 1.19 electrons, and the two across it 0.97 each on average; Sn2's valence shell holds 1.58 s and 3.12 p electrons, of which the p orbital along the axis of Vzz holds 0.97 electrons, and the two across it 1.07 each on average; Sn3's valence shell holds 1.58 s and 3.10 p electrons, of which the p orbital along the axis of Vzz holds 1.16 electrons, and the two across it 0.97 each on average. These counts move charge from anions to cations, so they compare only between sites with like neighbours, and to about 0.03 electron. In our tests such counts followed large changes of a gradient, but not always those of about 10%. In a few test crystals an s electron was worth about +3.6 mm/s of shift, and a p electron −0.4.", "The remaining notes are on the crystal's structure and ground state.", "The ground state's band edges weren't searched for again with spin–orbit coupling, so its gap with that may be too wide.", "In r²SCAN, a gap as narrow as this crystal's is often half the real one, or less."]}, "run_times": {"this_property": ["r²SCAN single point with electric field gradients (36 atoms, 40 k-points): 27 s on 16 vCPUs (AMD EPYC).", "r²SCAN single point (36 atoms, 40 k-points): 45 s on 16 vCPUs (AMD EPYC).", "Together these used 19 vCPU-minutes."]}}